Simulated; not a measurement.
{"formula": "Mg2HfPt3", "space_group": "P-3m1", "property": "Bader charges", "method": {"name": "r²SCAN, with Bader's analysis of the density", "program": "our DFT code", "known_error": "In our tests on over 100 crystals, our DFT code's and VASP's mean charges of an element differed by 0.01 e in the median, and by about 0.3 e at most, in perchlorates, where our DFT code's match a calculation with all the electrons."}, "notes": ["Sites are numbered by element in the order of the structure's list, and are given only where an element's atoms differ by 0.05 e or more.", "A Bader charge is not an oxidation state: in a salt it's usually smaller, and in an alloy it also counts how the atoms share the space.", "Our own script averages the atoms' charges, and gives any maximum of the density on a bond between two like atoms of a non-metal or metalloid to those atoms.", "Electrons between the atoms, as in an electride, count as an atom's unless the density has a maximum there.", "The values leave out spin–orbit coupling."], "values": {"mean_charges_e": {"Mg": 1.63, "Hf": 1.91, "Pt": -1.72}, "charges_of_unlike_sites_e": {"Pt1": -1.65, "Pt2": -1.72, "Pt3": -1.79}, "mean_basin_volumes_Å3": {"Mg": 5.3, "Hf": 12.2, "Pt": 25.7}}, "structure": {"cell": {"a": 4.561, "c": 11.085}, "sites": [["Mg", "1a", 0, 0, 0], ["Mg", "1b", 0, 0, 0.5], ["Mg", "2d", "1/3", "2/3", 0.158], ["Hf", "2d", "1/3", "2/3", 0.6689], ["Pt", "2c", 0, 0, 0.2514], ["Pt", "2d", "1/3", "2/3", 0.4117], ["Pt", "2d", "1/3", "2/3", 0.9122]], "relaxed_in": "r²SCAN", "starting_structure": "a calculated one from the Alexandria database"}, "ground_state": {"method": "r²SCAN", "program": "our DFT code", "energy_above_hull_meV_per_atom": 24, "magnetic_order": "none"}, "run_times": {"this_property": ["Our DFT code, r²SCAN single point with Bader charges (12 atoms, 605 k-points): 38 s on 4 vCPUs (AMD EPYC)."]}}